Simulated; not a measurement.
{"formula": "SrHfO3", "space_group": "P4/mbm", "property": "phonon spectrum", "method": {"name": "harmonic phonons by finite displacements in r²SCAN", "program": "Our DFT code for the forces and phonopy 4.13 for the interpolation, with our own scripts for the force constants and sums", "known_error": "In our tests of r²SCAN, 11 of 136 crystals with a measured structure had an imaginary mode, and in 7 crystals whose lowest mode was at 20i to 73i cm⁻¹, VASP's lay within 9 cm⁻¹ of it."}, "notes": ["The force constants are from frozen waves at 12 distinct wavevectors, on a superlattice that is at least 16 Å across.", "The LO–TO splitting is from Born charges and ε∞ found by perturbation theory in our DFT code with r²SCAN.", "The zone's boundary is listed only where a wave doubles the cell.", "The dispersion's lines are in the reciprocal axes of the conventional cell, and run from Γ up to the wave that doubles the primitive cell. A point with * is interpolated, which is least sure for the lowest branches, and can make a real mode imaginary. At ζ = 0 the longitudinal modes have their shift for that direction.", "A negative frequency is an imaginary one.", "The values leave out spin–orbit coupling.", "The remaining notes are on the crystal's structure and ground state.", "The gap in r²SCAN is typically 20 to 30% too narrow, by our tests."], "caution": "Some of these results are doubtful; see the notes after them.", "values": {"has_imaginary_modes": true, "most_imaginary_frequency_cm-1": -105, "most_imaginary_at": "Z", "highest_frequency_cm-1": 832, "optical_frequencies_at_gamma_cm-1": [50, 50, 96, 102, 102, 114, 139, 152, 152, 194, 194, 216, 227, 238, 248, 248, 305, 305, 318, 318, 444, 535, 541, 541, 560, 607, 796], "frequencies_at_zone_boundary_cm-1": {"Z": [-105, -105, 77, 77, 96, 96, 133, 133, 134, 164, 187, 197, 197, 213, 227, 262, 262, 265, 265, 271, 394, 394, 415, 428, 528, 528, 598, 603, 776, 832], "A": [18, 18, 66, 66, 95, 95, 107, 107, 111, 111, 198, 198, 211, 211, 270, 270, 308, 308, 328, 328, 354, 354, 429, 429, 513, 513, 608, 608, 809, 809], "X": [62, 62, 84, 84, 105, 105, 127, 127, 128, 128, 140, 140, 235, 235, 255, 255, 269, 269, 273, 273, 289, 289, 425, 425, 549, 549, 574, 574, 758, 758], "R": [71, 71, 79, 79, 90, 90, 136, 136, 145, 145, 158, 158, 197, 197, 245, 245, 249, 249, 359, 359, 369, 369, 418, 418, 564, 564, 588, 588, 806, 806], "M": [84, 84, 86, 86, 99, 99, 113, 113, 159, 159, 162, 162, 196, 196, 232, 232, 271, 271, 294, 294, 306, 306, 423, 423, 527, 527, 548, 548, 757, 757]}, "dispersion_cm-1": {"(ζ, 0, 0)": {"ζ = 0": [0, 0, 0, 50, 68, 96, 102, 114, 129, 139, 152, 155, 194, 216, 224, 227, 238, 248, 305, 305, 318, 318, 395, 444, 535, 541, 560, 607, 715, 796], "ζ = 1/4*": [45, 49, 65, 72, 82, 99, 114, 114, 123, 137, 150, 152, 215, 228, 228, 239, 250, 250, 292, 295, 308, 310, 407, 438, 539, 548, 557, 598, 724, 788], "ζ = 1/2": [62, 62, 84, 84, 105, 105, 127, 127, 128, 128, 140, 140, 235, 235, 255, 255, 269, 269, 273, 273, 289, 289, 425, 425, 549, 549, 574, 574, 758, 758]}, "(ζ, ζ, 0)": {"ζ = 0": [0, 0, 0, 50, 68, 96, 102, 114, 129, 139, 152, 155, 194, 216, 224, 227, 238, 248, 305, 305, 318, 318, 395, 444, 535, 541, 560, 607, 715, 796], "ζ = 1/4": [54, 64, 76, 77, 106, 109, 110, 115, 133, 140, 141, 163, 195, 225, 240, 255, 259, 262, 270, 291, 300, 315, 411, 434, 535, 542, 555, 583, 738, 777], "ζ = 1/2": [84, 84, 86, 86, 99, 99, 113, 113, 159, 159, 162, 162, 196, 196, 232, 232, 271, 271, 294, 294, 306, 306, 423, 423, 527, 527, 548, 548, 757, 757]}, "(0, 0, ζ)": {"ζ = 0": [0, 0, 0, 50, 50, 96, 102, 102, 114, 149, 152, 152, 194, 194, 227, 238, 248, 248, 305, 305, 318, 318, 406, 444, 535, 541, 541, 607, 733, 796], "ζ = 1/4": [49, 49, 72, 72, 81, 81, 118, 122, 133, 133, 171, 178, 220, 220, 221, 233, 233, 248, 263, 263, 373, 373, 419, 430, 535, 535, 582, 603, 757, 814], "ζ = 1/2": [-105, -105, 77, 77, 96, 96, 133, 133, 134, 164, 187, 197, 197, 213, 227, 262, 262, 265, 265, 271, 394, 394, 415, 428, 528, 528, 598, 603, 776, 832]}}, "density_of_states": {"bin_width_cm-1": 50, "percent_of_modes": [1, 15, 16, 8, 12, 10, 6, 4, 7, 0, 4, 8, 1, 0, 1, 4, 2], "percent_imaginary": 0.9}, "mean_frequency_cm-1": null, "zero_point_energy_meV_per_atom": null, "vibrational_entropy_J_per_K_mol_atoms": null, "isochoric_heat_capacity_J_per_K_mol_atoms": null}, "structure": {"cell": {"a": 5.748, "c": 4.152}, "sites": [["Sr", "2c", 0, 0.5, 0.5], ["Hf", "2a", 0, 0, 0], ["O", "2b", 0, 0, 0.5], ["O", "4g", 0.1983, 0.6983, 0]], "relaxed_in": "r²SCAN", "starting_structure": "a calculated one from the Materials Project"}, "ground_state": {"method": "r²SCAN", "program": "our DFT code", "energy_above_hull_meV_per_atom": 13, "magnetic_order": "none"}, "notes_on_the_results": {"notes": ["There are imaginary modes at 2 of the 12 wavevectors that were calculated. The lowest calculated mode is 105i cm⁻¹ at Z. It has 87% of its kinetic energy on O and 13% on Sr. O moves furthest. So the crystal would distort at 0 K, unless zero-point motion prevents it. Heat can make such a structure stable, which harmonic phonons can't show.", "The optical frequencies at Γ are without the shift of the longitudinal modes, which takes none above the highest.", "The sums over the modes don't count as values, since they need every mode to be real. With every imaginary mode, which is 0.9% of all, taken as a real one of the same size, the sums over the zone give a mean frequency of 291 cm⁻¹, a zero-point energy of 54.0 meV per atom, and at 298 K an entropy of 25.7 and a heat capacity of 20.5 J/(K·mol of atoms). The lowest gap in the spectrum runs from 444 to 513 cm⁻¹.", "The remaining notes are on the crystal's structure and ground state.", "The crystal lies 13 meV per atom above another structure of this formula, one from the Materials Project in space group Pnma."]}, "run_times": {"this_property": ["Our DFT code, r²SCAN single point, 27 runs: from 9 s (10 atoms, 64 k-points) to 25 s (20 atoms, 32 k-points) on 4 vCPUs (AMD EPYC), summing to 8.6 min.", "Our DFT code, r²SCAN single point, 29 runs (40 atoms, 16 k-points): 13 to 20 s each on 16 vCPUs (AMD EPYC), summing to 7.9 min.", "Our DFT code, r²SCAN DFPT permittivity and Born charges with their ground state (10 atoms, 72 k-points, further k-points of its own for the field's response): 22 s on 4 vCPUs (AMD EPYC).", "phonopy, phonon spectrum and thermal properties from given force constants (10 atoms): 2 s on 4 vCPUs (AMD EPYC).", "phonopy, phonon density of states from given force constants (10 atoms): 2 s on 4 vCPUs (AMD EPYC).", "phonopy, phonon dispersion from given force constants (10 atoms): 2 s on 4 vCPUs (AMD EPYC).", "Together these used 2.7 vCPU-hours."]}}